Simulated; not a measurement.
{"formula": "Zr4Fe2In5", "space_group": "P2/m", "property": "electric field gradients and quadrupole couplings", "method": {"name": "r²SCAN", "program": "dft", "known_error": "In our tests on 74 crystals, none a known magnet or with a U, 83 quadrupole couplings lay typically 10% from the measured ones, but small ones can be far off, and in four salts with nearly degenerate d orbitals Fe's Mössbauer splittings were mostly 1.6 to 3 times too large."}, "notes": ["The gradients are for atoms at rest. Vzz is the tensor's principal value of largest size. A coupling is the size of eQVzz/h, for the isotope's tabulated quadrupole moment Q (Stone, IAEA, INDC(NDS)-0833, 2021). A site's number counts its element's sites in the structure's order.", "Spin–orbit coupling is left out, which can move the gradients at and beside In. In our tests it moved some heavy elements' by next to nothing, and Bi's in Bi₂Se₃ by over half.", "The gradients are those of the magnetic state, whose order, uneven filling of the orbitals or slight distortion can give a site a gradient or an asymmetry that the structure's symmetry forbids. Where it makes a site's atoms differ, the largest is given. An NQR line leaves out the hyperfine field of that order, which would split it.", "The remaining notes are on the crystal's structure and ground state.", "r²SCAN puts the magnetic metals Cr, Fe and Co too low in energy beside many of their compounds, so one that has been made can seem unstable, most of all where that element is among its competing phases.", "r²SCAN can give a metal moments that are too large, or that the real one lacks, and can choose the wrong order."], "caution": "Some of these results are doubtful; see the notes after them.", "structure": {"cell": {"a": 7.52, "b": 3.331, "c": 9.073, "beta": 95.14}, "sites": [["Zr", "2m", 0.2946, 0, 0.5626], ["Zr", "2m", 0.317, 0, 0.158], ["Fe", "2n", 0.4265, 0.5, 0.3691], ["In", "1b", 0, 0.5, 0], ["In", "2n", 0.0431, 0.5, 0.3325], ["In", "2n", 0.3439, 0.5, 0.8593]], "relaxed_in": "r²SCAN", "starting_structure": "a calculated one, made by putting other elements into a structure from the Materials Project or the Crystallography Open Database and relaxing it with the learned potential PET-OMat"}, "values": {"sites": {"Zr1": {"Vzz_1e21_V_per_m2": 4.8, "asymmetry": 0.98, "isotope": "91Zr", "quadrupole_coupling_size_MHz": 20.4, "highest_NQR_line_MHz": 5.42}, "Zr2": {"Vzz_1e21_V_per_m2": 5.8, "asymmetry": 0.85, "isotope": "91Zr", "quadrupole_coupling_size_MHz": 24.7, "highest_NQR_line_MHz": 6.68}, "Fe": {"Vzz_1e21_V_per_m2": -3.53, "asymmetry": 0.23}, "In1": {"Vzz_1e21_V_per_m2": -16.3, "asymmetry": 0.53, "Vzz_axis": "at 59° to its shortest bond (to In)", "isotope": "115In", "quadrupole_coupling_size_MHz": 305, "highest_NQR_line_MHz": 49.6}, "In2": {"Vzz_1e21_V_per_m2": -11.5, "asymmetry": 0.15, "Vzz_axis": "at 16° to its shortest bond (to Fe)", "isotope": "115In", "quadrupole_coupling_size_MHz": 215, "highest_NQR_line_MHz": 35.8}, "In3": {"Vzz_1e21_V_per_m2": -10.9, "asymmetry": 0.26, "Vzz_axis": "towards a neighbouring Fe", "isotope": "115In", "quadrupole_coupling_size_MHz": 203, "highest_NQR_line_MHz": 33.7}}}, "ground_state": {"method": "r²SCAN", "program": "dft", "energy_above_hull_meV_per_atom": 42, "magnetic_order": "ferromagnetic"}, "notes_on_the_results": {"notes": ["By Löwdin's projections, In1's p orbital along the axis of Vzz holds 0.88 electrons, and the two across it 0.65 each on average; In2's p orbital along the axis of Vzz holds 0.90 electrons, and the two across it 0.71 each on average; In3's p orbital along the axis of Vzz holds 0.87 electrons, and the two across it 0.72 each on average. These counts move charge from anions to cations, so they compare only between sites with like neighbours, and to about 0.03 electron. In our tests such counts followed large changes of a gradient, but not always those of about 10%.", "At Zr1, Zr2 and Fe, a coarser mesh of k-points may change the gradient by up to a quarter, or by 0.04 × 10²¹ V/m² where it is small.", "Where the asymmetry is near 1, Vzz's sign and axis say little."]}, "run_times": {"this_property": ["r²SCAN single point with electric field gradients, 2 runs (11 atoms, spin-polarised): 77 s (400 k-points) and 1.9 min (840 k-points) on 16 vCPUs (AMD EPYC).", "r²SCAN single point (11 atoms, 512 k-points, spin-polarised): 99 s on 16 vCPUs (AMD EPYC).", "Together these used 78 vCPU-minutes."]}}